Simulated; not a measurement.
{"formula": "La(CO3)(OH)", "space_group": "P2_12_12_1", "property": "refractive index and optical absorption", "method": {"name": "r²SCAN by independent particles, moved to HSE06's gap, without excitons, local fields, phonons or spin–orbit coupling", "program": "dft", "known_error": "In our tests on 54 crystals with direct gaps over 1.2 eV, it missed the refractive index measured below the gap by 3% on average, while Abbe numbers were about a quarter too high, and absorption near the edge was often only half the measured."}, "notes": ["r²SCAN misplaces the f levels of La, so the transitions from or to them are unreliable.", "The onsets share the error of HSE06's gap. In our tests on 19 crystals other than halides to which it gave over 6 eV, HSE06 missed the measured gap, mostly an edge of absorption, by 0.65 eV on average, and was usually too narrow.", "Coordinates of k are in the reciprocal axes of the conventional cell.", "The remaining notes are on the crystal's structure and ground state.", "The gap in r²SCAN is typically 20 to 30% too narrow, by our tests."], "values": {"refractive_index_at_long_wavelengths": 1.73, "electronic_permittivity": 2.98, "refractive_index_at_589_nm": 1.74, "refractive_index_at_589_nm_by_polarisation": {"along a": 1.77, "along b": 1.71, "along c": 1.75}, "birefringence_at_long_wavelengths": 0.062, "birefringence_at_589_nm": 0.064, "abbe_number": 64, "onset_of_direct_absorption_at_1_per_μm_eV": 7.48, "onset_above_band_gap_eV": 0.16, "onset_of_direct_absorption_at_10_per_μm_eV": 7.61, "direct_absorption_at_589_nm_per_μm": 0, "efficiency_of_an_ideal_solar_cell_0.5_μm_thick_by_direct_absorption_percent": 0.0}, "structure": {"cell": {"a": 5.058, "b": 7.43, "c": 8.552}, "sites": [["La", "4a", -0.0001, 0.1047, 0.3311], ["H", "4a", 0.1351, 0.2529, 0.0246], ["C", "4a", 0.0022, 0.0542, 0.6813], ["O", "4a", -0.0003, 0.2888, 0.0992], ["O", "4a", 0.0006, 0.4571, 0.6953], ["O", "4a", 0.2157, 0.5988, 0.8856], ["O", "4a", 0.225, 0.0997, 0.6196]], "relaxed_in": "r²SCAN", "starting_structure": "a guess, made by putting other elements into another crystal's structure, and relaxing or resizing it with learned potentials"}, "ground_state": {"method": "r²SCAN", "program": "dft", "energy_above_hull_meV_per_atom": 0, "magnetic_order": "none"}, "notes_on_the_results": {"notes": ["Every transition is moved up by 1.80 eV, which makes the least direct gap 7.33 eV, as in HSE06. That is also its band gap, to within 0.02 eV.", "The transition across r²SCAN's least direct gap, at a point near k = (0.05, 0, 0), is forbidden or nearly so: its Kane energy 2|p|²/m is under 0.01 eV. The first transition at that point whose mean Kane energy is 1 eV or more lies 1.61 eV higher.", "Some polarisation reaches 1 per μm at 7.46 eV, and at 7.55 eV all of them do, a spread of 0.09 eV. By axis, it is first reached at 7.46 eV along a, 7.49 eV along b and 7.55 eV along c.", "Up to 14 eV, the mean ε₂, smoothed by 0.1 eV, has peaks of 1.7 at 7.9 eV, 4.9 at 9.9 eV and 3.6 at 11.8 eV."]}, "run_times": {"this_property": ["HSE06 single point with band energies (28 atoms, 24 k-points, bands at 5 k-points): 35 s on 16 vCPUs (AMD EPYC).", "r²SCAN single point with independent-particle optics (28 atoms, 48 k-points, 12-point k-mesh for the optics, 207 bands, k·p interpolation between the k-points): 2.2 min on 4 vCPUs (Intel Xeon).", "r²SCAN single point with independent-particle optics (28 atoms, 48 k-points, 1 k-point for the optics, 101 empty bands): 1.7 min on 4 vCPUs (Intel Xeon).", "Together these used 25 vCPU-minutes."]}}